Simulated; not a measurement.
{"formula": "K2HgBrCl3", "space_group": "R-3m", "property": "orbital make-up of the electronic states", "method": {"name": "r²SCAN+rVV10, with Löwdin's projections of the states", "program": "our DFT code", "known_error": "In our tests on 61 crystals, our DFT code and VASP agreed within 0.05 eV on a centre and 1 point on a share nine times in ten, but another choice of orbitals often changes a share by 10 to 60% of itself, and typically moves a centre by 0.1 eV, or by 0.3 for an early metal's d and 0.7 for a metal's p."}, "notes": ["Our DFT code projects the states on free atoms' orbitals, made orthogonal by Löwdin's method, and our own script averages over energy, so counts and shares are approximate.", "A shell's centre is the mean energy of the middle 80% of its filled states, over all its element's atoms, and its marks are the means around their 10% and 90% points. Its count includes its share of the bonds, so a formally empty shell has one too.", "Energies are from the valence-band top, and states are counted down to −17 eV. A shell may have gaps between its marks, so its centre is a mean and needn't be a level. Weight in a distant band can pull a mark far out, and the centre too.", "The shares of the highest filled and the lowest empty state are means over any states that are degenerate with them. Those within 0.3 eV can differ, since a flatter band nearby can outweigh that state.", "These states are calculated without spin–orbit coupling, which would split Br 4p and Hg 5d.", "The remaining notes are on the crystal's structure and ground state.", "The gap of a halide in r²SCAN+rVV10 is typically 25 to 35% too narrow, by our tests.", "With spin–orbit coupling a gap in r²SCAN+rVV10 is usually too narrow, so it needn't be nearer the real one than the gap without."], "caution": "Some of these results are doubtful; see the notes after them.", "values": {"filled_shells": {"K 3p": {"electrons_per_atom": 6.0, "centre_eV": -11.37, "lower_mark_eV": -11.5, "upper_mark_eV": -11.3}, "Hg 5d": {"electrons_per_atom": 10.0, "centre_eV": -4.96, "lower_mark_eV": -5.1, "upper_mark_eV": -3.1}, "Br 4p": {"electrons_per_atom": 5.7, "centre_eV": -0.55, "lower_mark_eV": -2.5, "upper_mark_eV": -0.1}, "Cl 3p": {"electrons_per_atom": 5.7, "centre_eV": -1.05, "lower_mark_eV": -2.9, "upper_mark_eV": -0.4}}, "shares_within_0.3_eV_of_the_valence_band_top_percent": {"Br 4p": 70, "Cl 3p": 25, "Hg 5d": 4, "the rest": 1}, "shares_within_0.3_eV_of_the_conduction_band_bottom_percent": {"Cl 3p": 16, "Br 4p": 6, "the rest": 78}, "shares_of_the_highest_filled_state_percent": {"Br 4p": 59, "Cl 3p": 36, "Hg 5d": 4, "the rest": 1}, "shares_of_the_lowest_empty_state_percent": {"Cl 3p": 13, "Br 4p": 5, "the rest": 81}}, "structure": {"cell": {"a": 8.505, "c": 21.884}, "sites": [["K", "3a", 0, 0, 0], ["K", "9d", 0.5, 0, 0.5], ["Hg", "6c", 0, 0, 0.3814], ["Br", "6c", 0, 0, 0.2612], ["Cl", "18h", 0.163, 0.837, 0.582]], "relaxed_in": "r²SCAN+rVV10", "starting_structure": "a calculated one from the Alexandria database"}, "ground_state": {"method": "r²SCAN+rVV10", "program": "our DFT code", "energy_above_hull_meV_per_atom": 74, "magnetic_order": "none"}, "notes_on_the_results": {"notes": ["The highest energy at which K 3p holds most of the states is −11.23 eV, and the next band begins 6.05 eV above that.", "The rest of the states lies in shells that aren't named, such as most elements' outer s, or in no orbital, as between the atoms. At the conduction-band bottom it is so large that the named shells are a poor description. Most metals' empty p shells aren't projected on, so their neighbours' counts and shares take in part of that weight."]}, "run_times": {"this_property": ["Our DFT code, r²SCAN+rVV10 single point with density of states (14 atoms, 4×4×4 k-mesh, 8×8×8 k-mesh for the density of states): 33 s on 16 vCPUs (Intel Xeon)."]}}